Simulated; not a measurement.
{"formula": "CsTcO4", "space_group": "Pnma", "property": "elastic stiffness", "method": {"name": "r²SCAN, from the stresses under strains of about 1% with the atoms relaxed, at 0 K", "program": "dft", "known_error": "In our tests of r²SCAN on semiconductors and insulators without moments, the bulk modulus was typically 6% from the measured one (167 crystals), and the shear modulus 4%, mostly too high (57)."}, "notes": ["The constants are the independent ones, in Voigt's notation, with x along a and y in the plane of a and b.", "The first three moduli are a polycrystal's, as Hill's means of Reuss's and Voigt's bounds, and they give the sound speeds and the Debye temperature. The hydrostatic bulk modulus is a single crystal's, in the limit of zero pressure. The minimum conductivity is Cahill's estimate of what vibrations alone would carry in the same solid fully disordered, at high temperature, and isn't the crystal's.", "An elastically stable crystal can still have unstable vibrations.", "The remaining notes are on the crystal's structure and ground state.", "The gap in r²SCAN is typically 20 to 30% too narrow, by our tests."], "structure": {"cell": {"a": 5.681, "b": 5.984, "c": 14.335}, "sites": [["Cs", "4c", 0.0286, 0.25, 0.1276], ["Tc", "4c", 0.4523, 0.25, 0.8812], ["O", "4c", 0.1289, 0.25, 0.522], ["O", "4c", 0.1616, 0.25, 0.9145], ["O", "8d", 0.0079, 0.0159, 0.684]], "relaxed_in": "r²SCAN", "starting_structure": "a calculated one from the Materials Project"}, "values": {"bulk_modulus_GPa": 16.4, "shear_modulus_GPa": 7.3, "young_modulus_GPa": 19.1, "poisson_ratio": 0.3, "elastically_stable": true, "elastic_constants_GPa": {"C11": 21.7, "C12": 15.8, "C13": 6.3, "C22": 31.8, "C23": 13.2, "C33": 30.0, "C44": 6.7, "C55": 9.0, "C66": 6.5}, "density_g_per_cm3": 4.02, "hydrostatic_bulk_modulus_GPa": 15.6, "bulk_modulus_bounds_GPa": [15.6, 17.1], "shear_modulus_bounds_GPa": [7.0, 7.7], "universal_anisotropy_index": 0.55, "bulk_over_shear_modulus": 2.23, "young_moduli_along_x_y_z_GPa": [13.8, 17.7, 24.5], "linear_compressibilities_along_x_y_z_per_TPa": [36.8, 3.11, 24.2], "longitudinal_sound_speed_km_per_s": 2.55, "transverse_sound_speed_km_per_s": 1.35, "mean_sound_speed_km_per_s": 1.51, "debye_temperature_K": 165, "minimum_lattice_thermal_conductivity_W_per_m_K": 0.39}, "ground_state": {"method": "r²SCAN", "program": "dft", "energy_above_hull_meV_per_atom": 0, "magnetic_order": "none"}, "run_times": {"this_property": ["r²SCAN relaxation in a fixed cell for the elastic constants, 7 runs (24 atoms, 36 k-points): from 15 s (3 steps) to 24 s (5 steps) on 16 vCPUs (AMD EPYC), summing to 2.2 min."]}}